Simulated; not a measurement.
{"property": "XPS core-level shifts at a defect", "host": "bixbyite Y₂O₃", "formula": "Y2O3", "space_group": "Ia-3", "defect": "F on a site of O next to N on a site of O", "symbol": "F_O–N_O(0)", "charge": 0, "series": ["Core-level shifts of F in bixbyite Y₂O₃", "Core-level shifts of N in bixbyite Y₂O₃", "Core-level shifts of the host's atoms around a guest on a site of O next to N on a site of O in bixbyite Y₂O₃"], "method": "Every value is calculated by DFT, and not measured, in the plane-wave PAW program VASP 6.6.1. The cell has 160 sites, on a lattice from r²SCAN in our DFT code, with one mean-value k-point, a cutoff of 410 eV and the PAW files F, N, O and Y_sv. The start is the lowest state of this charge in an earlier search of many sites, shapes and spins, in r²SCAN and HSE06. Its relaxation is in the meta-GGA r²SCAN, as a closed shell. That state's bonds, charges and core levels are used to choose at most three atoms, within 5.5 Å of the defect. On that structure, r²SCAN, the screened hybrid HSE06 and the GGA PBEsol give each one's binding energy as the difference of two total energies (ΔSCF), without and with a whole core hole. Its electron leaves the cell, the valence electrons relax, and the atoms and the other core electrons are held. The hole has no spin, and there is no spin–orbit coupling. Such an energy holds a constant of the PAW file, so only its shift is given, from a reference in the same supercell. Our own code aligns each cell with the perfect one by its far atoms' core levels, and takes out the potential of a charged defect's images, as Kumagai and Oba's point charges (Phys. Rev. B 89, 195205) in the crystal's calculated static permittivity. Bader charges are from critic2, with the smooth valence density summed in the whole density's basins, so they can differ from all-electron ones. The warm-ups start from neutral atoms' density, which in a charged cell draws a harmless warning from VASP's mixer (BRMIX).", "definitions": "A positive shift is to a higher binding energy. It's that between two peaks of one sample, with one Fermi level, in the limit of few defects. A defect that moves the Fermi level also moves all the peaks together, which isn't counted. A charged defect's own potential is counted, with no screening by free carriers or by a nearby defect of the other sign. The initial-state part is from the Kohn–Sham core level in the ground state, and the screening part is the rest, which is negative where the electrons screen the hole better than at the reference. The final state is the one that an SCF with a closed shell reached, and there are no satellites, widths or intensities. Few atoms lie beside a dilute defect, so a shift doesn't show that its peak could be seen. A small v is a vacancy.", "lab_check": "This method missed its lab check, whose mark was a mean miss of 25%. On 36 shifts of a host's atom with one or two known bonds changed, r²SCAN's mean miss was 0.63 eV, or 56% of the measured shifts' mean size (59% in HSE06 and 52% in PBEsol). Of the 34 that were measured at 0.3 eV or more, it gave 33 the right sign and 1 almost no shift, but it gave the smaller shift of Si–H in silicon the wrong sign. All are lines of O, C, Si, Ge or As, so no metal's line was checked, and none was measured at a lone defect in a bulk crystal. They are of the same bond at a surface, at an interface or in a film, where its strain, screening and charge differ. Our shift was too large in 13 of the 14 where our defect was charged (mostly O–H), and too small in 15 of the 22 where it was neutral. On 6 shifts between two forms of a guest, mostly in heavily doped or implanted samples, r²SCAN's mean miss was 2.55 eV (89%), with every sign right. Most of that miss is from two shifts in SiO₂ between forms of opposite charge, which it made about 2.5 times too large.", "known_error": "In our tests in r²SCAN, a cell about twice as large moved 35 shifts at 16 charged defects by a mean 0.02 eV (1.5% of their mean size) and at most 0.08, and 12 shifts at 6 neutral ones by a mean 0.04 eV (6%) and at most 0.15, at a deep defect in silicon. A cutoff of 600 eV with harder PAW files for the light elements moved 20 shifts by a mean 0.01 eV (0.7%). Like atoms' core levels in the perfect cells differ by up to 0.04 eV, and mostly by under 0.01, so a shift of under 0.1 eV means little. Searching 61 defects again, with three times the random moves, found a lower state at 7 of their 183 stable charges (4%).", "lines": [{"line": "F 1s", "atom": "F1", "which": "the defect's own F", "neighbours_in_r²SCAN": "4 Y at 2.31 to 2.52 Å, 4 O at 2.88 to 2.99 Å and 1 N at 2.99 Å", "Bader_charge_in_r²SCAN_e": -0.87, "against": "the line of F_O(+1) in the same crystal", "shift_eV": {"r²SCAN": -0.45, "HSE06": -0.47, "PBEsol": -0.43}, "agreement_between_methods": "The three methods agree on the sign. They span 0.04 eV, or 9% of their mean size.", "parts_in_r²SCAN_eV": {"initial_state": -0.41, "screening": -0.04}, "alignment_and_images_included_in_r²SCAN_eV": -0.24, "reference_sites_in_r²SCAN": [{"neighbours": "4 Y at 2.35 to 2.48 Å and 5 O at 2.87 to 3.02 Å", "Bader_charge_e": -0.86}]}, {"line": "N 1s", "atom": "N2", "which": "the defect's own N", "neighbours_in_r²SCAN": "4 Y at 2.20 to 2.27 Å", "Bader_charge_in_r²SCAN_e": -1.89, "against": "the line of N_O(-1) in the same crystal", "shift_eV": {"r²SCAN": 0.4, "HSE06": 0.42, "PBEsol": 0.38}, "agreement_between_methods": "The three methods agree on the sign. They span 0.04 eV, or 10% of their mean size.", "parts_in_r²SCAN_eV": {"initial_state": 0.39, "screening": 0.01}, "alignment_and_images_included_in_r²SCAN_eV": 0.24, "reference_sites_in_r²SCAN": [{"neighbours": "4 Y at 2.21 to 2.29 Å", "Bader_charge_e": -1.88}]}, {"line": "Y 3d", "atom": "Y3", "which": "the Y whose bonds the defect changes most, or one of several such, which is on or near a site of its own, 2.2 Å from the nearest part of the defect", "neighbours_in_r²SCAN": "1 N at 2.20 Å, 4 O at 2.20 to 2.38 Å and 1 F at 2.52 Å", "Bader_charge_in_r²SCAN_e": 2.15, "against": "the line of Y on the same kind of site in the perfect crystal", "shift_eV": {"r²SCAN": -0.39, "HSE06": -0.4, "PBEsol": -0.35}, "shift_from_the_mean_line_of_all_its_sites_eV": {"r²SCAN": -0.41, "HSE06": -0.42, "PBEsol": -0.38}, "agreement_between_methods": "The three methods agree on the sign. They span 0.05 eV, or 13% of their mean size.", "parts_in_r²SCAN_eV": {"initial_state": -0.19, "screening": -0.2}, "alignment_and_images_included_in_r²SCAN_eV": 0.0, "reference_sites_in_r²SCAN": [{"share": 0.25, "neighbours": "6 O at 2.28 Å", "Bader_charge_e": 2.21, "shift_from_the_mean_eV": 0.08}, {"is_this_atom's": true, "share": 0.75, "neighbours": "6 O at 2.25 to 2.33 Å", "Bader_charge_e": 2.2, "shift_from_the_mean_eV": -0.03}]}], "structure_in_r²SCAN": {"shape": "One F lies on a 4-fold site of O, with 4 Y at 2.31 to 2.52 Å, 4 O at 2.88 to 2.99 Å and 1 N at 2.99 Å. One N lies on a 4-fold site of O, with 4 Y at 2.20 to 2.27 Å. Those two atoms are 2.99 Å apart.", "largest_force_eV_per_Å": 0.03, "triplet_above_the_closed_shell_at_this_structure_and_k_point_eV": 4.05, "nearest_and_most_shifted_atoms": {"columns": "atom, x, y and z (Å from the defect's middle), Bader charge (e), and initial-state shift (eV; F 1s, N 1s, O 1s and Y 3d) from its own site in the perfect crystal, or for one of the defect's own atoms from its reference", "rows": ["F1 -1.476 -0.226 0.065 -0.87 -0.41", "N2 1.477 0.226 -0.065 -1.89 +0.39", "Y3 -0.006 1.331 -1.257 +2.15 -0.19", "Y4 0.376 -1.020 1.459 +2.15 -0.12", "Y5 2.881 -1.334 -0.889 +2.15 -0.40", "Y6 2.879 1.281 1.372 +2.16 -0.35", "Y7 -2.453 -1.415 -1.662 +2.20 +0.26", "Y8 -2.424 1.387 1.500 +2.21 +0.23", "O9 -1.007 0.261 2.863 -1.47 +0.06", "O10 -0.926 -0.096 -2.783 -1.47 +0.07", "O11 -0.923 2.649 0.374 -1.47 +0.05", "O12 1.416 -2.688 0.404 -1.46 -0.09", "O13 1.886 -0.202 2.846 -1.46 +0.02", "O14 -3.419 -2.493 0.026 -1.47 +0.14", "O15 4.433 -0.084 0.372 -1.46 -0.13", "O16 1.521 2.383 -2.432 -1.46 +0.02", "O17 -3.891 -2.638 -2.855 -1.46 +0.18", "O18 -3.452 2.805 2.812 -1.46 +0.21"]}, "references": {"F_O(+1)": "One F lies on a 4-fold site of O, with 4 Y at 2.35 to 2.48 Å and 5 O at 2.87 to 3.02 Å.", "N_O(-1)": "One N lies on a 4-fold site of O, with 4 Y at 2.21 to 2.29 Å."}, "primitive_cell_Å": ["5.3045 5.3045 5.3045", "5.3045 -5.3045 -5.3045", "-5.3045 5.3045 -5.3045"], "supercell_matrix": [[-1, 1, 0], [0, -1, 1], [1, 2, 1]], "nearest_image_Å": 15}, "run_times": ["r²SCAN relaxation in VASP, with core levels and a triplet's single point, 3 runs (160 atoms): 1,226 to 1,728 s each on 16 vCPUs (AMD EPYC, Intel Xeon).", "r²SCAN relaxation of the perfect cell in VASP, with core levels and Bader charges (160 atoms): 566 s on 16 vCPUs (AMD EPYC).", "r²SCAN single point in VASP, and its Bader charges in critic2, 4 runs (160 atoms): 364 to 779 s each on 16 vCPUs (AMD EPYC, Intel Xeon).", "r²SCAN single points without a core hole and with each, in VASP, from a semilocal warm-up, 5 runs (160 atoms): 897 to 3,636 s each on 16 vCPUs (AMD EPYC).", "HSE06 single point without a core hole, in VASP, from a semilocal warm-up, 4 runs (160 atoms): 3,131 to 4,526 s each on 16 vCPUs (AMD EPYC).", "HSE06 single point with a core hole, in VASP, from a semilocal warm-up, 8 runs (160 atoms): 2,437 to 4,435 s each on 16 vCPUs (AMD EPYC, Intel Xeon).", "PBEsol single points without a core hole and with each, in VASP, from a semilocal warm-up, 5 runs (160 atoms): 494 to 1,679 s each on 16 vCPUs (AMD EPYC).", "PBEsol single point without a core hole, in VASP, from a semilocal warm-up (160 atoms): 256 s on 16 vCPUs (AMD EPYC)."]}